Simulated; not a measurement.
{"formula": "TlZnPO4", "space_group": "P2_1", "property": "surface energy and band edges", "of": {"face": "(0 0 1)", "terminations": ["O, with TlO at 0.29 Å beneath it as cut", "O, with Tl at 0.45 Å beneath it as cut"]}, "method": {"name": "r²SCAN on a slab", "program": "dft"}, "notes": ["The slab's two sides differ, so its energy and stress are their means, and any pair of numbers is in the order of the terminations.", "The slab is bare and stoichiometric. A learned potential (PET-OMat) chose its cut and starting positions, from which r²SCAN relaxed it, with its middle held.", "The values leave out spin–orbit coupling.", "The remaining notes are on the crystal's structure and ground state.", "The gap in r²SCAN is typically 20 to 30% too narrow, by our tests.", "With spin–orbit coupling a gap in r²SCAN is usually too narrow, so it needn't be nearer the real one than the gap without."], "caution": "Some of these results are doubtful; see the notes after them.", "structure": {"cell": {"a": 8.756, "b": 5.48, "c": 8.774, "beta": 90.91}, "sites": [["Tl", "2a", 0.0022, 0, 0.1888], ["Tl", "2a", 0.4953, 0.5201, 0.6809], ["Zn", "2a", 0.1731, 0.0118, 0.5975], ["Zn", "2a", 0.3286, 0.4863, 0.0742], ["P", "2a", 0.1912, 0.5118, 0.4005], ["P", "2a", 0.3072, 0.9891, 0.9316], ["O", "2a", 0.0321, 0.492, 0.3234], ["O", "2a", 0.2012, 0.3554, 0.5464], ["O", "2a", 0.2191, 0.7803, 0.0105], ["O", "2a", 0.2199, 0.23, 0.9583], ["O", "2a", 0.2264, 0.7809, 0.44], ["O", "2a", 0.3128, 0.4193, 0.2887], ["O", "2a", 0.3206, 0.9357, 0.7601], ["O", "2a", 0.467, 0.0111, 0.0063]], "relaxed_in": "r²SCAN", "starting_structure": "a calculated one from the Materials Project", "slab": {"atoms": 84, "thickness_A": 26.3, "surface_cell": {"a": 5.48, "b": 8.76, "gamma": 90.0}}}, "values": {"mean_surface_energy_J_per_m2": null, "ionisation_energy_eV": null, "electron_affinity_eV": null}, "ground_state": {"method": "r²SCAN", "program": "dft", "energy_above_hull_meV_per_atom": 0, "magnetic_order": "none"}, "notes_on_the_results": {"notes": ["More than 3.5 Å below the face, neighbouring atoms move 0.6 Å against each other as the slab relaxes, so it may no longer be a piece of this crystal. So its figures are unreliable, and none is given as a value.", "The cut breaks 10.4 Tl–O (2.76 to 3.05 Å) and 4.2 Zn–O (1.93 to 1.95 Å) bonds per nm², besides 2.1 Tl–O (3.16 Å) contacts, for the two new faces together."], "on_the_method": {"known_error": "None applies, since it gives no value."}}, "run_times": {"this_property": ["The learned potential PET-OMat, first guess at the structure, which DFT may not use (28 atoms): 14 s on 4 vCPUs (Intel Xeon).", "The learned potential PET-OMat, screening and relaxations of candidate slabs, 3 runs (at most 128 atoms): from 5.4 min (1 face) to 16 min (12 faces) on 16 vCPUs, summing to 27 min.", "r²SCAN relaxation in a fixed cell, 8 runs (6 k-points, cell with vacuum): from 25 s (56 atoms, 7 steps) to 58 s (84 atoms, 7 steps) on 16 vCPUs (AMD EPYC), summing to 5.3 min.", "r²SCAN single point, 11 runs (cell with vacuum): from 14 s (56 atoms, 6 k-points) to 58 s (84 atoms, 12 k-points) on 16 vCPUs (AMD EPYC), summing to 6.0 min.", "r²SCAN single point, 4 runs: from 19 s (28 atoms, 32 k-points) to 36 s (28 atoms, 36 k-points) on 4 vCPUs (AMD EPYC), summing to 94 s.", "r²SCAN single point with band energies, 4 runs (84 atoms, cell with vacuum): from 77 s (8 k-points, bands at 18 k-points) to 1.9 min (12 k-points, bands at 29 k-points) on 16 vCPUs (AMD EPYC), summing to 6.7 min.", "r²SCAN single point with band energies, 2 runs (28 atoms, bands at 1 k-point): 13 s (16 k-points) and 14 s (18 k-points) on 4 vCPUs (AMD EPYC).", "HSE06 single point with band energies (28 atoms, 18 k-points, bands at 3 k-points): 37 s on 16 vCPUs (AMD EPYC).", "HSE06 single point, 3 runs (56 atoms, cell with vacuum): from 64 s (3 k-points) to 84 s (6 k-points) on 16 vCPUs (AMD EPYC), summing to 3.9 min.", "Together these used 13 vCPU-hours.", "These runs were for 4 cuts of its faces together."]}}